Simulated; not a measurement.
{"formula": "Fe5RhAl6", "space_group": "Cmmm", "property": "Bader charges", "method": {"name": "r²SCAN, with Bader's analysis of the density", "program": "our DFT code", "known_error": "In our tests on over 100 crystals, our DFT code's and VASP's mean charges of an element differed by 0.01 e in the median, and by about 0.3 e at most, in perchlorates, where our DFT code's match a calculation with all the electrons."}, "notes": ["Sites are numbered by element in the order of the structure's list, and are given only where an element's atoms differ by 0.05 e or more.", "A Bader charge is not an oxidation state: in a salt it's usually smaller, and in an alloy it also counts how the atoms share the space.", "Our own script averages the atoms' charges, and gives any maximum of the density on a bond between two like atoms of a non-metal or metalloid to those atoms.", "Electrons between the atoms, as in an electride, count as an atom's unless the density has a maximum there.", "The remaining notes are on the crystal's structure and ground state.", "r²SCAN puts the magnetic metals Cr, Fe and Co too low in energy beside many of their compounds, so one that has been made can seem unstable, most of all where that element is among its competing phases.", "r²SCAN can give a metal moments that are too large, or that the real one lacks, and can choose the wrong order."], "values": {"mean_charges_e": {"Fe": -1.37, "Rh": -2.85, "Al": 1.62}, "charges_of_unlike_sites_e": {"Fe1": -1.21, "Fe2": -1.56, "Fe3": -1.26, "Al1": 1.68, "Al2": 1.59}, "mean_basin_volumes_Å3": {"Fe": 17.4, "Rh": 24.1, "Al": 6.9}}, "structure": {"cell": {"a": 3.93, "b": 11.793, "c": 6.568}, "sites": [["Fe", "2a", 0, 0, 0], ["Fe", "4i", 0, 0.3349, 0], ["Fe", "4j", 0, 0.3315, 0.5], ["Rh", "2d", 0, 0, 0.5], ["Al", "4l", 0, 0.5, 0.2516], ["Al", "8n", 0, 0.1683, 0.249]], "relaxed_in": "r²SCAN", "starting_structure": "a calculated one from the Alexandria database"}, "ground_state": {"method": "r²SCAN", "program": "our DFT code", "energy_above_hull_meV_per_atom": 35, "magnetic_order": "antiferromagnetic"}, "run_times": {"this_property": ["Our DFT code, r²SCAN single point with Bader charges (24 atoms, 270 k-points, spin-polarised): 67 s on 16 vCPUs (AMD EPYC)."]}}